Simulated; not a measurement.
{"title": "The residual resistivity of W (bcc) with S on sites of W, 6.0 for each 100 of all its sites", "composition, at.%": {"W": 94.0, "S": 6.0}, "the perfect crystal": "W (bcc), Im-3m (229)", "series": ["The residual resistivity of W (bcc) with S on sites of W", "The residual resistivity of W (bcc) with defects, about 6 for each 100 of all the crystal's sites", "The residual resistivity of metals with S on sites of the host, about 6 for each 100 of all the crystal's sites"], "method": "The Kubo–Greenwood formula, summed by our own script on the levels and velocities of plane-wave PAW DFT in VASP 6.6.1, in r²SCAN, PBEsol and LDA, all on structures that PBEsol relaxed at 400 eV on 2×2×2 k-points. Each method has one self-consistent run on each cell, on 8 other inequivalent k-points, at 400 eV, with a Gaussian smearing of 0.1 eV and the PBE PAW datasets S and W. The runs have no spin, and no moments were tried. A periodic cell conducts perfectly by itself, so each one's conductivity, as a mean over directions, was summed with an added scattering rate η of 0.1 to 0.5 eV (a Lorentzian's half width), and fitted to 1/(ρ + aη) + cη. The result is the cells' mean ρ, and the extrapolation is our own. The atoms are at rest, so it leaves out phonons, as well as grain boundaries, surfaces, spin–orbit coupling and localisation beyond the cell.", "structures found by": "Three supercells of different shapes each had 200 W sites. In each, 12 random W atoms were replaced by S. Each cell was shaken and relaxed on the learned potential PET-MAD, and PBEsol then relaxed its atoms and its cell. The disorder is frozen in, and wasn't annealed. We didn't calculate whether the crystal would hold so much, or would hold it in this form, so a real film may instead have other defects, clusters or a second phase.", "our tests": "We compared about 680 of our results with about 3 defects for each 100 sites, in PBEsol, with the dilute limit by another method and program, which they needn't match exactly. In hosts with ample carriers, about 530 defects with no spin gave a median of 0.99 times that limit, with four fifths between 0.78 and 1.22 times, and all between 0.3 and 2.5. Another 70 weak scatterers, whose limit is under 5 µΩ·cm, gave 0.8 to 2.3 times, and 34 that were run with spin 0.2 to 1.9. In semimetals and other hosts with few carriers, 46 gave 0.1 to 3.3 times. That leaves out the cases that we call unresolved and ten whose guests lay in another place, and no larger amount was compared. The functionals share these errors, so their spread is no bound on them.", "lab check": "This method narrowly passed its lab check on crystals. r²SCAN (or PBEsol, for three with moments) was off by a factor of 1.32 on average, where our limit for passing is 1.35, against the measured residual resistivities of 21 crystals with 2 to 26% of vacancies or solutes. It gave 0.6 to 1.3 times the measured value, but 3.5 times for one nitride whose perfect crystal is unstable. It put in the right order all ten pairs that differ only in amount, and whose measured values differ by over 20%. None had interstitials or exchanged atoms, and none was of NiAl, TiN, Ru, Mo, Rh or Ir.", "doubts": ["Spin–orbit coupling, which these values lack, raised the resistivity of a lone defect of their sort by 46% in our other runs.", "Some of these results are doubtful; see the notes after them."], "results": {"r²SCAN": {"the residual resistivity, in µΩ·cm": 75.2, "the same from each cell alone, µΩ·cm": [71.9, 72.8, 80.8], "the same from η of 0.2 to 0.6 eV, µΩ·cm": 77.3, "the same for the perfect crystal, which should give zero, µΩ·cm": 0.1, "states at the Fermi level, per eV and atom": 0.43, "the perfect crystal's states there": 0.4}, "PBEsol": {"the residual resistivity, in µΩ·cm": 67.7, "the same from each cell alone, µΩ·cm": [61.0, 69.9, 72.2], "the same from η of 0.2 to 0.6 eV, µΩ·cm": 70.2, "the same for the perfect crystal, which should give zero, µΩ·cm": 0.1, "states at the Fermi level, per eV and atom": 0.47, "the perfect crystal's states there": 0.44}, "LDA": {"the residual resistivity, in µΩ·cm": 64.8, "the same from each cell alone, µΩ·cm": [58.7, 67.2, 68.4], "the same from η of 0.2 to 0.6 eV, µΩ·cm": 67.2, "the same for the perfect crystal, which should give zero, µΩ·cm": 0.1, "states at the Fermi level, per eV and atom": 0.48, "the perfect crystal's states there": 0.45}}, "the methods' range, as % of their mean": 15, "the resistivity over the number of defects for each 100 of all the sites, µΩ·cm": {"r²SCAN": 13, "PBEsol": 11, "LDA": 11}, "each element's rough share of the states at the Fermi level within the atoms' spheres, in r²SCAN, %": {"W": 98, "S": 2}, "the relaxed cells, in PBEsol": {"density, g/cm³": 18.8, "the perfect crystal's density, g/cm³": 19.7, "swelling over the perfect crystal with as many sites, % by volume (unsure by 0.5 points or more)": -0.6, "the largest principal strain of any cell against the perfect crystal, at equal volumes, % (unsure by up to 2 points)": 0.4, "rms move of the atoms from their sites, Å": 0.11, "shortest and typical distance from an atom of the first element to the nearest of the second, Å": {"S–S": [2.84, 3.4], "S–W": [2.33, 2.42], "W–W": [2.65, 2.69]}}, "the first cell": {"vectors, Å": [[-3.156, -6.264, -12.548], [3.152, -12.543, 6.282], [-14.109, -1.565, 4.681]], "atoms, Å": [["S", -4.7, -17.03, -4.54], ["S", -7.84, -17.15, 1.9], ["S", -1.85, -14.23, -1.82], ["S", 0.12, -12.82, 0.15], ["S", -9.91, -9.28, -0.03], ["S", -8.94, -6.35, 0.03], ["S", -9.73, -12.55, 6.23], ["S", -1.1, -4.71, -1.43], ["S", 0.14, -9.12, 3.16], ["S", -4.54, -8.01, 5.03], ["S", -2.05, -4.8, 1.55], ["S", -11.06, -4.49, 4.43], ["W", -9.41, -18.81, -3.17], ["W", -7.86, -17.26, -4.73], ["W", -6.25, -15.69, -6.26], ["W", -6.25, -18.79, -3.17], ["W", -3.17, -15.74, -6.18], ["W", -1.6, -14.12, -7.87], ["W", -1.52, -17.26, -4.7], ["W", -14.12, -14.11, -4.72], ["W", -12.56, -12.56, -6.28], ["W", -14.12, -17.23, -1.61], ["W", -12.54, -15.67, -3.15], ["W", -10.98, -14.08, -4.72], ["W", -9.38, -12.56, -6.31], ["W", -7.84, -10.96, -7.89], ["W", -6.25, -9.43, -9.45], ["W", -4.71, -7.79, -11.0], ["W", -12.57, -18.78, -0.01], ["W", -10.97, -17.23, -1.56], ["W", -9.42, -15.69, -3.15], ["W", -7.85, -14.11, -4.67], ["W", -6.29, -12.58, -6.33], ["W", -4.69, -10.97, -7.82], ["W", -3.14, -9.4, -9.42], ["W", -7.83, -17.26, -1.59], ["W", -6.26, -15.69, -3.16], ["W", -4.72, -14.04, -4.72], ["W", -3.14, -12.54, -6.29], ["W", -1.57, -10.98, -7.84], ["W", -4.71, -17.26, -1.51], ["W", -3.16, -15.69, -3.15], ["W", -1.57, -14.1, -4.77], ["W", -0.04, -15.63, -3.09], ["W", -15.67, -9.41, -6.33], ["W", -14.1, -7.78, -7.84], ["W", -14.1, -10.98, -4.72], ["W", -12.55, -9.42, -6.32], ["W", -10.98, -7.83, -7.88], ["W", -14.1, -14.1, -1.6], ["W", -12.54, -12.53, -3.14], ["W", -10.98, -10.98, -4.74], ["W", -9.4, -9.41, -6.31], ["W", -7.86, -7.82, -7.87], ["W", -6.29, -6.25, -9.43], ["W", -12.56, -15.67, 0.0], ["W", -10.97, -14.11, -1.57], ["W", -9.41, -12.53, -3.14], ["W", -7.84, -10.98, -4.74], ["W", -6.28, -9.41, -6.3], ["W", -4.72, -7.84, -7.87], ["W", -3.12, -6.27, -9.43], ["W", -11.02, -17.23, 1.55], ["W", -9.41, -15.67, 0.0], ["W", -7.84, -14.13, -1.57], ["W", -6.3, -12.52, -3.14], ["W", -4.72, -10.98, -4.72], ["W", -3.14, -9.4, -6.26], ["W", -15.69, -9.41, -3.17], ["W", -6.29, -15.68, 0.02], ["W", -4.77, -14.12, -1.55], ["W", -3.13, -12.56, -3.13], ["W", -1.57, -10.97, -4.71], ["W", -3.09, -15.64, -0.04], ["W", -0.02, -12.52, -3.14], ["W", 0.0, -15.7, -0.01], ["W", -14.11, -7.83, -4.73], ["W", -12.56, -6.25, -6.29], ["W", -14.12, -10.96, -1.59], ["W", -12.54, -9.39, -3.14], ["W", -11.0, -7.88, -4.78], ["W", -9.42, -6.28, -6.28], ["W", -12.55, -12.54, 0.0], ["W", -10.96, -10.96, -1.57], ["W", -9.39, -9.41, -3.19], ["W", -7.85, -7.83, -4.74], ["W", -6.26, -6.28, -6.27], ["W", -4.7, -4.74, -7.84], ["W", -12.52, -15.63, 3.17], ["W", -10.97, -14.11, 1.57], ["W", -9.39, -12.55, -0.01], ["W", -7.85, -10.96, -1.58], ["W", -6.28, -9.41, -3.16], ["W", -4.7, -7.83, -4.71], ["W", -3.13, -6.28, -6.29], ["W", -9.37, -15.69, 3.14], ["W", -7.83, -14.08, 1.54], ["W", -6.28, -12.52, -0.01], ["W", -4.71, -10.98, -1.58], ["W", -3.13, -9.43, -3.13], ["W", -1.57, -7.82, -4.7], ["W", -6.28, -15.68, 3.14], ["W", -4.7, -14.11, 1.56], ["W", -3.15, -12.52, -0.01], ["W", -1.57, -10.95, -1.57], ["W", -14.1, -10.95, 1.56], ["W", -1.52, -14.11, 1.58], ["W", 1.61, -14.1, 1.59], ["W", -15.68, -6.26, -3.16], ["W", -14.11, -7.81, -1.6], ["W", -12.53, -6.23, -3.18], ["W", -12.59, -9.38, 0.0], ["W", -10.99, -7.82, -1.64], ["W", -9.46, -6.24, -3.22], ["W", -7.8, -4.69, -4.74], ["W", -12.53, -12.53, 3.12], ["W", -10.97, -10.97, 1.55], ["W", -7.87, -7.83, -1.62], ["W", -6.3, -6.28, -3.14], ["W", -4.71, -4.7, -4.71], ["W", -10.89, -14.06, 4.71], ["W", -9.38, -12.52, 3.08], ["W", -7.82, -10.95, 1.57], ["W", -6.29, -9.4, -0.02], ["W", -4.71, -7.85, -1.58], ["W", -3.15, -6.27, -3.15], ["W", -1.6, -4.69, -4.74], ["W", -9.38, -15.71, 6.28], ["W", -7.85, -14.09, 4.69], ["W", -6.27, -12.54, 3.12], ["W", -4.7, -10.98, 1.56], ["W", -3.15, -9.42, 0.01], ["W", -1.6, -7.86, -1.56], ["W", -4.67, -14.1, 4.7], ["W", -3.12, -12.54, 3.12], ["W", -1.58, -10.97, 1.56], ["W", -0.03, -9.42, -0.04], ["W", -1.55, -14.13, 4.71], ["W", -0.02, -12.53, 3.17], ["W", 1.43, -11.0, 1.53], ["W", -14.11, -4.68, -1.6], ["W", -14.15, -7.79, 1.59], ["W", -12.57, -6.26, 0.0], ["W", -10.97, -4.73, -1.51], ["W", -12.54, -9.37, 3.13], ["W", -10.98, -7.82, 1.6], ["W", -7.88, -4.71, -1.58], ["W", -6.28, -3.14, -3.15], ["W", -10.98, -10.99, 4.71], ["W", -9.4, -9.41, 3.16], ["W", -7.84, -7.83, 1.61], ["W", -6.25, -6.29, -0.03], ["W", -4.69, -4.71, -1.59], ["W", -3.14, -3.12, -3.14], ["W", -10.96, -14.07, 7.79], ["W", -7.83, -10.97, 4.71], ["W", -6.27, -9.42, 3.15], ["W", -4.7, -7.84, 1.55], ["W", -3.14, -6.32, 0.0], ["W", -7.84, -14.1, 7.84], ["W", -6.26, -12.55, 6.26], ["W", -4.7, -11.02, 4.68], ["W", -3.18, -9.41, 3.16], ["W", -1.52, -7.91, 1.6], ["W", 0.01, -6.3, 0.02], ["W", -3.11, -12.55, 6.25], ["W", -1.56, -10.97, 4.69], ["W", 0.02, -12.52, 6.26], ["W", 1.58, -10.94, 4.69], ["W", -14.15, -4.72, 1.58], ["W", -12.47, -6.22, 3.17], ["W", -10.95, -4.72, 1.49], ["W", -9.43, -3.08, -0.02], ["W", -12.53, -9.44, 6.28], ["W", -10.96, -7.86, 4.73], ["W", -9.46, -6.23, 3.19], ["W", -7.86, -4.72, 1.56], ["W", -6.29, -3.15, -0.03], ["W", -10.88, -11.03, 7.79], ["W", -9.37, -9.39, 6.26], ["W", -7.84, -7.82, 4.69], ["W", -6.29, -6.28, 3.1], ["W", -4.75, -4.71, 1.54], ["W", -3.1, -3.15, -0.02], ["W", -1.59, -1.51, -1.57], ["W", -9.36, -12.54, 9.43], ["W", -7.82, -10.96, 7.83], ["W", -6.24, -9.4, 6.26], ["W", -3.11, -6.28, 3.12], ["W", -0.04, -3.1, 0.02], ["W", -1.45, -7.87, 4.66], ["W", 0.01, -6.19, 3.1], ["W", -12.56, -3.14, 3.1], ["W", -12.54, -6.25, 6.25], ["W", -9.43, -3.13, 3.1], ["W", -7.82, -1.57, 1.55], ["W", -7.79, -4.72, 4.7], ["W", -6.27, -3.13, 3.11], ["W", -4.68, -1.6, 1.53], ["W", -10.94, -14.09, 10.95]]}, "notes_on_the_results": {"doubts": ["A relaxation stopped early, with forces of up to 0.13 eV/Å and pressures of up to 0.2 GPa."]}, "run_times": ["relaxations with the learned potential PET-MAD, and not DFT, 4 runs (200 atoms): 24 to 90 s each on 4 vCPUs (AMD EPYC).", "PBEsol relaxation, in VASP, 11 runs (200 atoms): 775 to 5,036 s each on 32 vCPUs (AMD EPYC, Intel Xeon).", "r²SCAN single point with optical matrix elements, in VASP, 6 runs (200 atoms): 2,029 to 4,180 s each on 32 vCPUs (AMD EPYC).", "PBEsol single point with optical matrix elements, in VASP, 6 runs (200 atoms): 1,462 to 2,875 s each on 32 vCPUs (AMD EPYC, Intel Xeon).", "LDA single point with optical matrix elements, in VASP, 6 runs (200 atoms): 1,051 to 2,426 s each on 32 vCPUs (AMD EPYC, Intel Xeon)."]}